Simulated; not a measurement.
{"formula": "LaCuOS", "space_group": "P4/nmm", "property": "relaxed structure and ground state", "method": {"name": "RPBE", "program": "dft", "in_general": "The crystal is relaxed with density functional theory in a plane-wave PAW code, using RPBE, a GGA functional, with spin. DFT starts from a learned potential's guess (PET-MAD or PET-OMat) where that lies near the starting structure, and from the starting structure too where the guess goes far. A few collinear magnetic orders are tried wherever a moment survives, and the relaxation keeps the starting symmetry unless such an order lowers it. All this is at 0 K, for perfectly ordered crystals, without zero-point energy, spin–orbit coupling, a Hubbard U or long-range dispersion forces."}, "structure": {"origin_choice": 2, "cell": {"a": 4.037, "c": 8.687}, "sites": [["La", "2c", 0.25, 0.25, 0.354], ["Cu", "2a", 0.75, 0.25, 0], ["O", "2b", 0.75, 0.25, 0.5], ["S", "2c", 0.25, 0.25, 0.8405]], "relaxed_in": "RPBE", "starting_structure": "a measured one from the Crystallography Open Database", "before_relaxation": {"space_group": "P4/nmm", "origin_choice": 2, "cell": {"a": 3.996, "c": 8.517}, "sites": [["La", "2c", 0.25, 0.25, 0.3522], ["Cu", "2a", 0.75, 0.25, 0], ["O", "2b", 0.75, 0.25, 0.5], ["S", "2c", 0.25, 0.25, 0.839]]}}, "values": {"volume_Å3_per_atom": 17.7, "density_g_per_cm3": 5.88, "formation_energy_eV_per_atom": -1.936, "band_gap_eV": 1.7, "least_direct_gap_eV": 1.7, "magnetic_order": "none"}, "measured": ["Measured at an unlisted temperature: a = 3.996 Å and c = 8.517 Å (Ueda and Hosono, Thin Solid Films 411, 115, 2002; COD 1532334). The relaxed volume is 4.1% larger. In the measured cell, the relaxed fractional coordinates put every atom within 0.02 Å of its measured place."], "notes_on_the_results": {"notes": ["Relaxed LaCuOS: space group P4/nmm, 8 atoms in the primitive cell, 17.70 Å³ per atom, 5.88 g/cm³", "Neighbours: La has 4 O at 2.38 Å and 4 S at 3.32 Å. Cu has 4 S at 2.45 Å and 4 Cu at 2.85 Å [CuS₄ tetrahedron]. O has 4 La at 2.38 Å. S has 4 Cu at 2.45 Å and 4 La at 3.32 Å. The shortest La–Cu distance is 3.68 Å and La–La 3.82 Å.", "Formation energy: −1.936 eV per atom, from double hcp La (space group P6_3/mmc), fcc Cu (space group Fm-3m), O₂ molecules and orthorhombic S₈ (space group Fddd).", "Magnetism: no moments survive from a start with parallel spins.", "Band gap (RPBE): 1.70 eV, direct, at Γ."]}, "run_times": {"this_calculation": ["RPBE single point, 2 runs (8 atoms): 6 s (294 k-points) and 10 s (64 k-points, spin-polarised) on 4 vCPUs (Intel Xeon).", "RPBE relaxation (8 atoms, 64 k-points, 7 steps): 11 s on 4 vCPUs (Intel Xeon).", "RPBE single point with band energies, 2 runs (8 atoms, 64 k-points): 7 s (bands at 63 k-points) and 7 s (bands at 3 k-points) on 4 vCPUs (Intel Xeon).", "Together these used 2.7 vCPU-minutes."]}}